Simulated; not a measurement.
{"formula": "Co2PdNb4Se12", "space_group": "C2/m", "property": "band gap", "method": {"name": "HSE06, without phonons or spin–orbit coupling", "program": "dft", "known_error": "In our tests HSE06 closed several narrow gaps, of up to 0.3 eV, and an optical one of 0.75 eV. A zero can also be false where the real crystal has a lower symmetry."}, "notes": ["The calculation keeps the crystal's symmetry, so it could miss a gap that needs orbitals or charges to order, or atoms to pair."], "caution": "The crystal's structure or ground state is in some doubt; see the notes after the results.", "values": {"band_gap_eV": 0.0}, "structure": {"cell": {"a": 13.027, "b": 3.409, "c": 19.236, "beta": 108.44}, "sites": [["Co", "4i", 0.2287, 0, 0.2828], ["Pd", "2a", 0, 0, 0], ["Nb", "4i", 0.2579, 0, 0.5947], ["Nb", "4i", 0.3784, 0, 0.8503], ["Se", "4i", 0.0369, 0, 0.8831], ["Se", "4i", 0.1284, 0, 0.453], ["Se", "4i", 0.1926, 0, 0.0733], ["Se", "4i", 0.1868, 0, 0.7648], ["Se", "4i", 0.378, 0, 0.3902], ["Se", "4i", 0.4019, 0, 0.7193]], "relaxed_in": "r²SCAN+rVV10", "starting_structure": "a calculated one from the Materials Project"}, "ground_state": {"method": "r²SCAN+rVV10", "program": "dft", "energy_above_hull_meV_per_atom": 0, "band_gap_eV": 0.0, "magnetic_order": "none"}, "notes_on_the_results": {"notes": ["The valence and conduction bands overlap, by at least 0.04 eV.", "The remaining notes are on the crystal's structure and ground state.", "The ground state's bands, in r²SCAN+rVV10, touch or overlap only slightly, and that functional can close a real gap."]}, "run_times": {"this_property": ["HSE06 single point with band energies (19 atoms, 45 k-points, bands at 8 k-points): 3.1 h on 32 vCPUs (AMD EPYC).", "HSE06 single point (19 atoms, 45 k-points): 78 min on 32 vCPUs (AMD EPYC).", "Together these used 142 vCPU-hours."]}}